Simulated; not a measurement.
{"material": "amorphous SiO₂/largely crystalline HfO₂ with an oxide layer of 75% Ta and 25% Sr", "family": "dipole layers between amorphous silica and largely crystalline hafnia", "design": {"dopant": "Ta", "codopant": "Sr", "share": 25}, "added_cations_1e14_per_cm2": {"Sr": 1.81, "Ta": 5.44}, "method": "Learned potentials made this structure. NEP89 quenched the two films, and PET-MAD relaxed them, and then, with every mass set to 25 u, melted the middle of the stack at 5000 K, held it at 3200 K for 4.5 ps, cooled it to 1400 K in 9 ps and then to 100 K, and relaxed it. r²SCAN at 500 eV (PAW, Γ point, dipole correction) then relaxed it for up to 12 steps, towards 0.12 eV/Å. Atoms tagged 0 stayed where the potentials put them, and those tagged 2 moved as one body. The undoped stacks' and crystalline oxides' values were calculated beforehand in the DFT code, with the same PAW files. A threshold shift is the vacuum step of a blank, which is the same stack with a layer of HfO₂, less this stack's.", "check_against_measurements": "This method missed its check: for six elements, differences between mean shifts were 0.32 V off, where 0.25 was allowed and predicting no change gives 0.44. That supports a large change's direction, and not its size. The other quantities are unchecked. Measured with Sr alone, in other stacks: the most negative of five caps of unknown dose (Kirsch et al., Applied Physics Letters, 2008), whose shifts were 0.25 to 0.6 V in size (Sivasubramani et al., VLSI Symposium 2007).", "limits": "There is no silicon channel, gate metal or fixed charge, and the layer was put at the interface by hand. The potentials have no explicit long-range electrostatics. PET-MAD's energies favour large dipoles more than r²SCAN's do, so it probably exaggerates differences between layers. The slab's free faces can set its gap. The melt's height is fixed by an assumed volume for each oxide, which the added thickness mostly repeats.", "note": "This is one small glass. Its step scatters from glass to glass by 0.6 to 1.2 V, depending on the layer, so only the mean of many is a prediction. A state's shares are as the DFT code divides it among the atoms, and another division would give other shares.", "zero_of_the_shifts": "The blank only adds HfO₂ to HfO₂, which should shift nothing, yet its vacuum step lies 0.26 ± 0.05 V from that of the stack with no layer, for an unknown cause. So the zero of these shifts is unsure by about that much, and those from the blank were mostly more negative than the measured ones.", "threshold_shift_of_all_cells_V": {"mean": -0.465, "standard_error": 0.065, "cells": 127, "mean_from_the_stack_with_no_layer": -0.205}, "r2SCAN": {"vacuum_step_hafnia_less_silica_eV": -0.71, "slab_gap_eV": 4.07, "highest_filled_state_shares": {"O": 0.95, "Si": 0.0, "Hf": 0.05, "Ta": 0.0, "Sr": 0.0}, "lowest_empty_state_shares": {"O": 0.33, "Si": 0.01, "Hf": 0.01, "Ta": 0.64, "Sr": 0.0}, "threshold_shift_V": -0.629, "largest_force_left_eV_per_angstrom": 0.1, "dopants": {"Sr": {"effective_coordination_number": 5.45, "oxygen_bond_angstrom": 2.545, "share_of_its_oxygens_on_Si": 0.33, "share_of_its_oxygens_on_Hf": 0.33}, "Ta": {"effective_coordination_number": 4.83, "oxygen_bond_angstrom": 1.927, "share_of_its_oxygens_on_Si": 0.32, "share_of_its_oxygens_on_Hf": 0.36}}, "Si_O_Si_bridges": 43, "oxygens_on_one_Si": 9, "O_O_bonds": 0}, "structure_from_the_learned_potentials": {"cell_angstrom": [10.5, 10.5, 30.0], "elements": "O Si O O O O Si O O O Si O O O Si O O Si O Si O Si O O O Si O Si Si O Si Si O O O O Si O O O O O Si O O O O O Si Si Si Si O O O O O O O O Si O O Si Si Si O O Si O Si O Hf O O O Hf Hf Hf O O O Hf Hf O O O Hf Hf O O Hf O O O O Hf O O Hf Hf Hf O O O O O O Hf O Hf O O O O O Hf O Hf Hf O Hf O Hf O O O O O O Hf O Hf O O O O O Hf Hf O O O O Ta O O O O O O O Ta O O O Ta Ta O O O O O Ta O Ta Sr O Sr", "tags": "1010111101100101101110101000101111011100001000010010101001000001011011002222222111221221121211111221122211222111212121212121212122112212121112111111111111111111111111111", "positions_angstrom": [[5.663, 2.031, 13.903], [9.276, 6.598, 8.961], [1.122, 10.097, 10.165], [2.996, 5.014, 5.244], [9.024, 0.559, 10.598], [10.02, 9.772, 15.424], [8.803, 3.874, 11.909], [6.346, 4.246, 19.118], [1.563, 6.036, 6.975], [8.504, 6.291, 10.333], [0.038, 0.374, 11.137], [9.256, 2.443, 7.528], [2.486, 1.594, 8.968], [7.859, 9.942, 14.303], [8.118, 1.306, 7.417], [10.425, 10.046, 12.537], [3.918, 5.574, 12.337], [5.619, 5.34, 8.515], [3.281, 0.43, 11.402], [2.603, 0.24, 9.902], [8.213, 3.163, 10.528], [3.418, 9.474, 7.498], [3.325, 3.218, 13.316], [8.483, 7.932, 8.442], [3.45, 0.719, 14.028], [4.455, 5.193, 5.947], [5.246, 6.572, 5.584], [1.819, 4.564, 6.311], [6.591, 2.511, 12.679], [4.248, 5.209, 7.605], [3.661, 10.233, 12.785], [0.864, 3.383, 10.472], [8.433, 1.44, 15.959], [10.3, 4.175, 11.423], [0.328, 7.123, 8.907], [6.294, 6.578, 11.999], [8.492, 10.33, 15.771], [2.24, 4.029, 11.066], [0.644, 3.569, 8.815], [4.739, 2.2, 7.661], [10.146, 8.079, 6.533], [4.772, 8.794, 6.922], [7.93, 6.612, 11.81], [6.522, 4.073, 7.996], [7.016, 1.912, 6.383], [3.622, 9.763, 9.101], [6.17, 6.789, 8.043], [6.602, 1.401, 11.468], [5.922, 2.996, 6.905], [5.887, 7.631, 6.669], [7.787, 1.584, 10.341], [8.675, 8.676, 7.017], [0.648, 1.836, 14.699], [8.685, 10.321, 7.066], [0.707, 1.866, 11.076], [0.257, 4.085, 6.208], [2.465, 3.141, 6.832], [8.366, 5.271, 12.597], [2.119, 8.528, 7.351], [7.323, 1.287, 8.832], [10.026, 3.853, 7.662], [3.101, 0.407, 6.765], [5.366, 3.873, 5.645], [5.34, 5.304, 11.637], [0.922, 7.451, 7.414], [4.094, 2.237, 14.314], [5.955, 3.909, 12.158], [9.201, 5.213, 8.062], [2.683, 4.516, 12.58], [5.243, 5.242, 10.046], [3.167, 1.871, 7.513], [7.318, 8.254, 6.179], [9.732, 2.477, 23.227], [8.377, 9.481, 24.687], [3.126, 5.977, 24.697], [8.377, 5.976, 24.688], [9.745, 5.976, 23.22], [7.075, 4.224, 24.326], [9.744, 9.478, 23.218], [9.461, 6.062, 21.064], [9.838, 4.45, 15.073], [6.946, 9.576, 21.0], [1.83, 7.727, 24.327], [7.082, 7.728, 24.318], [4.216, 5.928, 20.758], [8.318, 0.741, 22.737], [5.927, 2.479, 24.755], [0.184, 2.504, 19.391], [8.08, 7.838, 20.629], [3.068, 4.219, 22.746], [1.47, 9.24, 17.518], [1.822, 0.729, 24.334], [9.304, 4.25, 19.151], [4.206, 9.521, 21.157], [6.961, 6.083, 20.703], [6.6, 7.994, 19.139], [5.468, 9.627, 19.574], [0.674, 2.477, 24.756], [5.597, 4.225, 22.942], [5.433, 2.416, 19.449], [2.801, 4.204, 20.523], [4.492, 5.977, 23.224], [0.349, 4.225, 22.944], [5.937, 5.982, 24.747], [1.691, 2.507, 20.868], [9.459, 2.455, 21.068], [3.081, 7.729, 22.742], [5.596, 0.731, 22.942], [4.48, 2.478, 23.233], [1.338, 4.27, 19.085], [2.766, 0.725, 20.619], [4.626, 5.053, 15.418], [5.938, 9.476, 24.748], [4.125, 0.703, 19.124], [5.607, 7.729, 22.93], [9.467, 0.668, 19.12], [7.075, 0.73, 24.325], [3.889, 6.027, 17.782], [4.492, 9.479, 23.226], [0.277, 9.546, 19.244], [3.118, 2.48, 24.715], [2.792, 7.606, 20.653], [8.319, 4.218, 22.738], [7.936, 4.275, 20.605], [0.685, 5.981, 24.751], [1.694, 9.403, 20.693], [3.126, 9.48, 24.698], [4.223, 2.534, 21.063], [0.348, 0.732, 22.943], [3.067, 0.741, 22.747], [5.628, 6.192, 19.05], [8.174, 7.51, 15.097], [1.824, 4.224, 24.333], [8.369, 2.479, 24.706], [1.642, 5.887, 20.981], [0.359, 7.728, 22.934], [6.939, 2.499, 20.873], [8.332, 7.729, 22.733], [8.107, 0.765, 20.61], [0.154, 5.891, 19.429], [9.508, 9.433, 21.039], [0.684, 9.474, 24.75], [1.822, 4.506, 16.183], [9.354, 7.772, 18.948], [8.396, 7.414, 16.92], [0.233, 2.46, 17.306], [4.034, 8.109, 19.064], [3.859, 2.481, 15.889], [4.154, 8.808, 13.015], [1.597, 5.218, 13.525], [3.859, 3.526, 18.582], [1.532, 7.352, 19.015], [0.691, 5.872, 15.147], [0.083, 7.378, 14.1], [8.436, 8.023, 12.327], [10.076, 6.428, 16.819], [9.922, 2.654, 15.673], [2.834, 7.901, 17.346], [2.136, 6.98, 15.856], [4.092, 8.83, 16.426], [1.418, 0.822, 19.067], [8.186, 2.803, 13.036], [7.998, 9.378, 17.0], [3.575, 4.381, 16.723], [6.948, 6.342, 17.323], [9.442, 8.856, 13.756], [2.075, 0.785, 16.514], [6.632, 0.772, 19.08], [5.295, 7.352, 14.686]]}, "structure_after_r2SCAN": {"cell_angstrom": [10.5, 10.5, 30.0], "elements": "O Si O O O O Si O O O Si O O O Si O O Si O Si O Si O O O Si O Si Si O Si Si O O O O Si O O O O O Si O O O O O Si Si Si Si O O O O O O O O Si O O Si Si Si O O Si O Si O Hf O O O Hf Hf Hf O O O Hf Hf O O O Hf Hf O O Hf O O O O Hf O O Hf Hf Hf O O O O O O Hf O Hf O O O O O Hf O Hf Hf O Hf O Hf O O O O O O Hf O Hf O O O O O Hf Hf O O O O Ta O O O O O O O Ta O O O Ta Ta O O O O O Ta O Ta Sr O Sr", "tags": "1010111101100101101110101000101111011100001000010010101001000001011011002222222111221221121211111221122211222111212121212121212122112212121112111111111111111111111111111", "positions_angstrom": [[5.818, 2.164, 13.914], [9.276, 6.598, 8.961], [1.141, 10.122, 10.121], [2.996, 5.014, 5.244], [9.084, 0.585, 10.523], [9.862, 9.865, 15.344], [8.908, 3.961, 11.852], [6.516, 4.513, 18.726], [1.563, 6.036, 6.975], [8.45, 6.236, 10.273], [0.09, 0.431, 11.088], [9.256, 2.443, 7.528], [2.486, 1.594, 8.968], [7.828, 10.042, 13.98], [8.118, 1.306, 7.417], [10.516, 10.145, 12.49], [3.985, 5.631, 12.252], [5.619, 5.34, 8.515], [3.302, 0.507, 11.37], [2.622, 0.252, 9.896], [8.306, 3.184, 10.511], [3.418, 9.474, 7.498], [3.428, 3.283, 13.208], [8.483, 7.932, 8.442], [3.618, 0.84, 13.956], [4.455, 5.193, 5.947], [5.246, 6.572, 5.584], [1.819, 4.564, 6.311], [6.725, 2.593, 12.669], [4.248, 5.209, 7.605], [3.807, 10.336, 12.723], [0.935, 3.413, 10.44], [8.263, 1.575, 15.668], [10.391, 4.261, 11.357], [0.328, 7.123, 8.907], [6.37, 6.64, 12.02], [8.311, 10.471, 15.486], [2.34, 4.036, 10.961], [0.644, 3.569, 8.815], [4.739, 2.2, 7.661], [10.146, 8.079, 6.533], [4.772, 8.794, 6.922], [7.994, 6.668, 11.762], [6.522, 4.073, 7.996], [7.016, 1.912, 6.383], [3.622, 9.763, 9.101], [6.17, 6.789, 8.043], [6.705, 1.46, 11.488], [5.922, 2.996, 6.905], [5.887, 7.631, 6.669], [7.849, 1.611, 10.323], [8.675, 8.676, 7.017], [0.467, 1.984, 14.296], [8.685, 10.321, 7.066], [0.743, 1.918, 11.055], [0.257, 4.085, 6.208], [2.465, 3.141, 6.832], [8.469, 5.348, 12.556], [2.119, 8.528, 7.351], [7.323, 1.287, 8.832], [10.026, 3.853, 7.662], [3.101, 0.407, 6.765], [5.366, 3.873, 5.645], [5.43, 5.363, 11.636], [0.922, 7.451, 7.414], [4.241, 2.37, 14.239], [6.095, 3.98, 12.128], [9.201, 5.213, 8.062], [2.764, 4.569, 12.463], [5.319, 5.275, 10.051], [3.167, 1.871, 7.513], [7.318, 8.254, 6.179], [9.883, 2.79, 22.789], [8.528, 9.794, 24.249], [3.278, 6.29, 24.259], [8.528, 6.29, 24.25], [9.896, 6.289, 22.782], [7.227, 4.538, 23.888], [9.896, 9.791, 22.78], [9.611, 6.392, 20.582], [9.85, 4.654, 14.821], [7.083, 9.861, 20.548], [1.981, 8.04, 23.889], [7.233, 8.041, 23.88], [4.352, 6.253, 20.384], [8.47, 1.054, 22.299], [6.078, 2.792, 24.317], [0.289, 2.804, 18.95], [8.196, 8.12, 20.223], [3.22, 4.533, 22.308], [1.624, 9.576, 17.059], [1.974, 1.042, 23.896], [9.42, 4.525, 18.722], [4.371, 9.861, 20.719], [7.098, 6.342, 20.348], [6.668, 8.202, 18.773], [5.605, 9.915, 19.12], [0.826, 2.79, 24.318], [5.749, 4.538, 22.504], [5.594, 2.693, 19.06], [2.91, 4.492, 20.117], [4.644, 6.291, 22.786], [0.5, 4.538, 22.506], [6.088, 6.296, 24.309], [1.81, 2.811, 20.434], [9.589, 2.756, 20.624], [3.232, 8.042, 22.304], [5.748, 1.044, 22.504], [4.632, 2.792, 22.795], [1.462, 4.549, 18.625], [2.918, 1.044, 20.186], [4.787, 5.204, 15.125], [6.089, 9.789, 24.31], [4.27, 1.018, 18.695], [5.759, 8.042, 22.492], [9.593, 0.928, 18.686], [7.227, 1.043, 23.888], [4.001, 6.328, 17.442], [4.643, 9.792, 22.788], [0.44, 9.835, 18.827], [3.27, 2.793, 24.277], [2.881, 7.914, 20.245], [8.471, 4.531, 22.3], [8.085, 4.544, 20.196], [0.837, 6.294, 24.313], [1.84, 9.739, 20.285], [3.277, 9.793, 24.26], [4.359, 2.817, 20.652], [0.5, 1.045, 22.505], [3.219, 1.054, 22.31], [5.728, 6.406, 18.748], [8.302, 7.61, 14.812], [1.975, 4.538, 23.895], [8.52, 2.792, 24.268], [1.782, 6.179, 20.505], [0.51, 8.041, 22.496], [7.072, 2.771, 20.477], [8.483, 8.043, 22.295], [8.246, 1.039, 20.177], [0.268, 6.169, 18.914], [9.653, 9.717, 20.607], [0.836, 9.788, 24.312], [1.932, 4.653, 15.888], [9.4, 8.146, 18.487], [8.446, 7.631, 16.669], [0.111, 2.694, 16.859], [4.087, 8.453, 18.668], [3.963, 2.683, 15.786], [4.37, 8.93, 12.87], [1.629, 5.291, 13.315], [4.018, 3.892, 18.296], [1.568, 7.749, 18.626], [0.769, 5.987, 14.942], [0.223, 7.535, 13.904], [8.565, 8.098, 12.119], [10.179, 6.579, 16.64], [9.729, 2.805, 15.25], [2.959, 8.215, 16.956], [2.22, 7.145, 15.59], [4.273, 9.031, 16.025], [1.546, 1.139, 18.626], [8.33, 2.898, 13.034], [7.685, 9.492, 16.628], [3.695, 4.658, 16.446], [7.034, 6.521, 16.96], [9.487, 8.932, 13.617], [1.981, 1.175, 16.121], [6.783, 1.059, 18.658], [5.588, 7.545, 14.532]]}, "run_times": ["melt and quench of 2 cells with the learned potential PET-MAD, 64 runs (169 atoms): 2,132 to 3,980 s each on 4 vCPUs (AMD EPYC, Intel Xeon).", "r²SCAN relaxation, 128 runs (169 atoms): 130 to 752 s each on 16 vCPUs (AMD EPYC, Intel Xeon).", "HSE06 single point, 4 runs (169 atoms): 419 to 652 s each on 16 vCPUs (AMD EPYC)."]}